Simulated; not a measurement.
{"formula": "Zr2PdCu3Al2", "space_group": "P3m1", "property": "optical response and colour of a metal", "method": {"name": "r²SCAN", "program": "dft", "known_error": "In our tests on 21 metals, its reflectance near 633 nm missed the measured one by 4 percentage points in the median, but by 19 to 28 in copper, TiN and AuAl₂, and in an earlier test by 38 in VN."}, "notes": ["The spectrum is that of independent particles, without local fields or spin–orbit coupling. The free electrons' damping isn't calculated, but taken as 0.1 eV. The transitions between bands are smeared by 0.1 eV, and their lifetimes, which would smooth peaks and dips, are left out.", "A reflectance is a flat surface's at normal incidence, and the colour is that of its mirror reflection in daylight. They and ε are means over polarisations. The film is free-standing and has that mean ε, and the sunlight is AM1.5G. The sphere is far smaller than the wavelength, and a value for a range is a mean over photon energy.", "r²SCAN puts the filled d bands of Cu too high, so any transitions from them begin too low, in a true metal by some tenths of an eV.", "The lowest plasmon is taken as the first energy at which ε₁ rises through zero with an ε₂ under 2, or under 5 if that zero is sharp. The strongest peak of energy loss can lie far higher. Over 8 eV ε₁ often grazes zero, so the plasmon can be many eV wide, and another zero could have counted. Its energy hasn't been tested against measurement."], "values": {"unscreened_plasma_energy_of_free_electrons_eV": 3.12, "least_unscreened_plasma_energy_over_polarisations_eV": 1.92, "polarisation_of_plasmon_and_onset": "across c", "lowest_plasmon_eV": 14.35, "interband_onset_eV": null, "reflectance_percent": {"450 nm": 47, "550 nm": 49, "633 nm": 49, "650 nm": 48}, "permittivity_at_633_nm": {"ε1": 7.9, "ε2": 19}, "interband_ε2": {"0.5 eV": 47, "0.75 eV": 41, "1 eV": 24, "1.25 eV": 19, "1.5 eV": 16, "2 eV": 19, "3 eV": 17, "5 eV": 9.8}, "colour_CIELAB": {"L*": 75, "a*": -2, "b*": 1, "C*": 2}, "sunlight_absorbed_by_an_opaque_piece_percent": 49, "daylight_through_a_10_nm_film_percent": 23, "width_of_hyperbolic_range_eV": 0.01, "absorption_of_a_small_sphere_in_water_um2_per_um3": {"400 to 700 nm": 12, "700 to 1350 nm": 6.0}, "mean_interband_ε2_from_800_to_2500_nm": 28}, "structure": {"cell": {"a": 4.238, "c": 8.113}, "sites": [["Zr", "1a", 0, 0, 0], ["Zr", "1b", "1/3", "2/3", 0.4917], ["Pd", "1a", 0, 0, 0.6615], ["Cu", "1a", 0, 0, 0.3292], ["Cu", "1b", "1/3", "2/3", 0.1563], ["Cu", "1b", "1/3", "2/3", 0.834], ["Al", "1c", "2/3", "1/3", 0.2339], ["Al", "1c", "2/3", "1/3", 0.7591]], "relaxed_in": "r²SCAN", "starting_structure": "a calculated one from the Open Quantum Materials Database"}, "ground_state": {"method": "r²SCAN", "program": "dft", "energy_above_hull_meV_per_atom": 24, "magnetic_order": "none"}, "notes_on_the_results": {"notes": ["The free electrons' plasma energy is 3.12 eV (3.6 across c and 1.9 along c). The plasmon is given for light polarised across c, where the crystal conducts best. That polarisation's ε₁ first rises through zero at 1.03 eV, but with an ε₂ of 21 that is too damped to count as a plasmon. The lowest zero that is sharp, or has little loss, is the plasmon at 14.35 eV.", "Up to 8 eV, the mean ε₂ of the transitions between bands has a local peak of 46 at 0.6 eV. For light polarised across c, the ε₂ of the transitions between bands is already over 1 at 0.3 eV, the lowest energy that is looked at, so no onset is given. A clear window, in which it stays under 1 just above the plasmon, is looked for only where the plasmon lies under 5 eV.", "The absorption of a small sphere of it in water has no strong, clear peak between 0.5 and 5 eV, but rises to 55 μm² per μm³ by 5 eV. The sphere's plasmon needs ε₁ near −3.5 and a small ε₂.", "From 4.21 eV to 5.03 eV, ε₁ is negative for one polarisation and positive for another, and that is the widest of several such stretches. But to count as hyperbolic it has to be larger in size than ε₂ in both, and no such range is 0.05 eV wide. Within that stretch it comes nearest at 4.72 eV, where ε is 1.3 + 11i across c and −2.5 + 9.0i along c."]}, "run_times": {"this_property": ["r²SCAN single point with independent-particle optics (8 atoms, 576 k-points, 108 bands, k·p interpolation between the k-points): 76 s on 4 vCPUs (AMD EPYC)."]}}